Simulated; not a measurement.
{"formula": "HfAl3", "space_group": "I4/mmm", "property": "relaxed structure and ground state", "method": {"name": "PBEsol", "program": "VASP 6.6.1", "in_general": "The crystal is relaxed with density functional theory in VASP, a plane-wave PAW code, using PBEsol, a GGA functional, with spin. DFT starts from a learned potential's guess (PET-MAD or PET-OMat) where that lies near the starting structure, and from the starting structure too where the guess goes far. A few collinear magnetic orders are tried wherever a moment survives, and the relaxation keeps the starting symmetry unless such an order lowers it. All this is at 0 K, for perfectly ordered crystals, without zero-point energy, spin–orbit coupling, a Hubbard U or long-range dispersion forces. VASP gives the energies, forces and stresses, and our own optimiser moves the atoms and the cell, with the stress corrected for the finite cutoff."}, "structure": {"cell": {"a": 3.97, "c": 17.047}, "sites": [["Hf", "4e", 0, 0, 0.1194], ["Al", "4c", 0, 0.5, 0], ["Al", "4d", 0, 0.5, 0.25], ["Al", "4e", 0, 0, 0.3751]], "relaxed_in": "PBEsol", "starting_structure": "a calculated one from the Materials Project", "before_relaxation": {"space_group": "I4/mmm", "cell": {"a": 3.97, "c": 17.086}, "sites": [["Hf", "4e", 0, 0, 0.1194], ["Al", "4c", 0, 0.5, 0], ["Al", "4d", 0, 0.5, 0.25], ["Al", "4e", 0, 0, 0.3751]]}}, "values": {"volume_Å3_per_atom": 16.79, "density_g_per_cm3": 6.41, "formation_energy_eV_per_atom": -0.409, "band_gap_eV": 0.0, "magnetic_order": "none"}, "notes_on_the_results": {"notes": ["Relaxed HfAl₃: space group I4/mmm, 8 atoms in the primitive cell, 16.79 Å³ per atom, 6.41 g/cm³", "Neighbours: Hf has 12 Al (4 at 2.81, 4 at 2.84 and 4 at 2.98 Å) [cuboctahedron]. Al1 has 8 Al (4 at 2.81 and 4 at 2.91 Å) and 4 Hf at 2.84 Å [cuboctahedron]. Al2 has 8 Al (4 at 2.81 and 4 at 2.91 Å) and 4 Hf at 2.98 Å [cuboctahedron]. Al3 has 4 Hf at 2.81 Å and 8 Al at 2.91 Å [cuboctahedron]. The shortest Hf–Hf distance is 3.97 Å.", "Formation energy: −0.409 eV per atom, from hcp Hf (space group P6_3/mmc) and fcc Al (space group Fm-3m).", "Magnetism: no moments survive from a start with parallel spins.", "Band gap (PBEsol): none, so it is a metal. The density of states at the Fermi level, averaged over about 0.1 eV, is 0.27 per eV per atom."]}, "run_times": {"this_calculation": ["The learned potential PET-MAD, first guess at the structure, which DFT may not use (8 atoms): 7 s on 4 vCPUs (AMD EPYC).", "VASP, PBEsol single point, 2 runs (8 atoms): 14 s (75 k-points, spin-polarised, light settings) and 17 s (400 k-points) on 16 vCPUs (AMD EPYC).", "The learned potential PET-OMat, finite-difference Hessian to precondition DFT's relaxation, 2 runs (8 atoms): 8 to 11 s each on 4 vCPUs (AMD EPYC).", "VASP, PBEsol relaxation, 2 runs (8 atoms, 3 steps): 42 s (400 k-points) and 53 s (144 k-points) on 16 vCPUs.", "VASP, PBEsol single point with band energies (8 atoms, 400 k-points, bands at 87 k-points): 69 s on 16 vCPUs (AMD EPYC).", "Together these used 54 vCPU-minutes."]}}